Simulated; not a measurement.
{"material": "an amorphous solid of 30.0% Si, 70.0% Te by atoms", "nominal_atomic_percent": {"Si": 30.0, "Te": 70.0}, "how_its_cells_were_made": "A learned potential (a NEP) cooled 6 melts of about 100 atoms (starting temperature 1200 K) at 0.7 K/ps, under 0.3 GPa, and another, PET-MAD, annealed them. VASP, in r²SCAN+rVV10 without spin, then relaxed each glass's atoms and volume at 0 K. The melts were cooled under a load, which was chosen to bring six trial glasses near their measured densities. So fast a quench leaves more disorder than a real glass has, and the composition may really crystallise or unmix.", "cells": 6, "density": {"method": "The volume that VASP's r²SCAN+rVV10 gave after the learned potential's quench.", "known_error": "It was about 4% under the measured density in 32 chalcogenide glasses and films.", "g_per_cm3": 4.46}, "thermal_conductivity": {"method": "Calculated by the harmonic theory of Allen and Feldman, in r²SCAN+rVV10 without spin, by our plane-wave PAW DFT code. That relaxed each cell's atoms again at its volume, to 0.003 eV/Å, and found its force constants by perturbation theory, at 300 eV and Γ. They were interpolated to 4×4×4 wavevectors, with the long-ranged forces of the Born charges. Those forces are left out in cells 3, 4 and 6, where the filled and empty levels at that k-point, which may be a defect's, lie within 0.5 eV, and the levels there are smeared by 0.05 eV. A mode's diffusivity sums its couplings to the others by the heat flux, and we gave that sum's delta function a Gaussian's standard deviation of 0.32 to 0.33 meV, which is four spacings of the lower half of the modes. The modes have Bose–Einstein statistics, and the structure is frozen at every temperature. Anharmonicity, the long free paths of sound waves, any electrons' heat and a film's interfaces are left out.", "known_error": "It usually reads low, and it failed its check on changes. For about 35 chalcogenide glasses and films at room temperature, it gave a median of about 0.75 of the measured value, and 0.6 to 1.15 for eight in ten. Most bulk selenides read about 0.7, as did Ge₂Sb₂Te₅, the best-measured film, while one laboratory's films and two Te-rich glasses mostly read high. It followed the changes among bulk Ge–Ga–Se glasses, but among like tellurides it did worse than assuming none. Other temperatures are unchecked, and many such glasses soften or crystallise below 600 K.", "numerical_tests": "In tests on about ten chalcogenide cells, another k-point moved the value at 300 K by up to 4%, and the recommended 500 eV by about 1% at most. Leaving out the Born charges' forces lowered it by 2 to 6%. VASP's force constants, with our own sum, gave 7% more in one cell. Twice the atoms moved GeSe₂'s by −1 ± 3%.", "at_300_k_w_per_m_k": 0.111, "its_standard_error_over_the_cells": 0.002, "by_cell_at_300_k_w_per_m_k": {"1": 0.104, "2": 0.109, "3": 0.12, "4": 0.105, "5": 0.114, "6": 0.112}, "thermal_diffusivity_at_300_k_mm2_per_s": 0.105, "by_temperature_w_per_m_k": {"100 K": 0.0993, "150 K": 0.105, "200 K": 0.108, "250 K": 0.11, "300 K": 0.111, "400 K": 0.112, "500 K": 0.113, "600 K": 0.113}}, "minimum_thermal_conductivity": {"method": "Cahill and Pohl's formula, for comparison, with the speeds of sound from Voigt's averages of VASP's r²SCAN+rVV10 elastic constants. For those a learned potential proposed how the ions follow a strain.", "known_error": "It reads high. For about 35 chalcogenides, the value at 300 K was a median 1.3 times the measured one, and 1.1 to 2.1 for eight in ten. Such cells' Young's moduli average about 14% under the measured ones, so the speeds are probably a little low.", "longitudinal_and_transverse_speeds_km_per_s": [2.16, 1.2], "at_300_k_w_per_m_k": 0.23, "at_high_temperature_w_per_m_k": 0.23}, "thermodynamics": {"method": "Our harmonic sums over the same r²SCAN+rVV10 modes of our DFT code, at constant volume.", "known_error": "They weren't checked against measurements. They leave out anharmonicity, expansion, the glass transition and the configurational entropy.", "heat_capacity_j_per_g_k": {"100 K": 0.172, "150 K": 0.202, "200 K": 0.219, "250 K": 0.23, "300 K": 0.237, "400 K": 0.244, "500 K": 0.248, "600 K": 0.25}, "vibrational_entropy_at_300_k_j_per_k_and_mole_of_atoms": 42.2, "zero_point_energy_mev_per_atom": 29.6}, "vibrations": {"method": "Our sums over the same harmonic r²SCAN+rVV10 modes and Allen–Feldman diffusivities of our DFT code, with the cells pooled. A participation ratio is 1 where all atoms share a mode's energy equally.", "known_error": "They weren't checked against measurements. In four cells of various glasses, VASP's wavenumbers agreed within about 5 cm⁻¹ (root mean square). So small a cell describes the lowest band poorly, and overstates a localised mode's participation ratio.", "columns": ["per cent of the modes", "their mean diffusivity in mm²/s", "per cent of the conductivity at 300 K", "their mean participation ratio at Γ", "per cent of the infrared intensity at Γ, by the Born charges of cells 1, 2 and 5"], "by_wavenumber_per_cm": {"0 to 50": [20.6, 0.252, 53.3, 0.35, 1.3], "50 to 100": [30.0, 0.113, 34.6, 0.36, 5.3], "100 to 150": [13.9, 0.028, 4.0, 0.17, 4.9], "150 to 200": [5.6, 0.006, 0.3, 0.05, 2.9], "200 to 250": [2.1, 0.002, 0.0, 0.05, 3.9], "250 to 300": [1.6, 0.006, 0.1, 0.04, 7.1], "300 to 350": [11.6, 0.043, 4.2, 0.1, 54.8], "350 to 400": [11.4, 0.038, 3.5, 0.1, 17.4], "400 to 450": [1.1, 0.002, 0.0, 0.03, 1.6], "450 to 500": [1.7, 0.001, 0.0, 0.03, 0.8], "500 to 550": [0.3, 0.001, 0.0, 0.03, 0.0]}}, "dielectric_response": {"method": "Perturbation theory in r²SCAN+rVV10 by our DFT code, on one shifted k-point, with the ions' part from the harmonic modes at Γ. One soft mode can dominate that part in a cell, so these are medians over cells 1, 2 and 5.", "known_error": "These weren't checked against measurements, and defect levels in a quenched cell's gap can inflate them. In 99 chalcogenide cells the electronic constant was a median 6% above that of a method in VASP, and the static one 9%.", "electronic_dielectric_constant": 8.62, "static_dielectric_constant": 11.5, "mean_born_charges_e": {"Si": 1.67, "Te": -0.72}}, "run_times": ["melt and quench on a learned NEP in LAMMPS, and an anneal on PET-MAD-S 1.6, 6 runs (100 atoms): 974 to 1,099 s each on 4 vCPUs (AMD EPYC).", "r²SCAN+rVV10 relaxation, perturbation theory with a field and Allen–Feldman sums in our DFT code, 3 runs (100 atoms): 2,615 to 3,046 s each on 16 vCPUs (AMD EPYC).", "r²SCAN+rVV10 relaxation, perturbation theory and Allen–Feldman sums in our DFT code, 3 runs (100 atoms): 2,181 to 2,860 s each on 16 vCPUs (AMD EPYC)."]}